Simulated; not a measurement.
{"formula": "SrRh2Ga2", "space_group": "I4/mmm", "property": "electric field gradients and quadrupole couplings", "method": {"name": "r²SCAN", "program": "dft", "known_error": "In our tests on 74 crystals, 83 quadrupole couplings of various elements lay typically 10% from the measured ones, and within 25% four times in five, though small ones can be far off."}, "notes": ["The gradients are for atoms at rest. Vzz is the tensor's principal value of largest size. A coupling is the size of eQVzz/h, for the isotope's tabulated quadrupole moment Q (Stone, IAEA, INDC(NDS)-0833, 2021)."], "caution": "Some of these results are doubtful; see the notes after them.", "structure": {"cell": {"a": 4.361, "c": 10.119}, "sites": [["Sr", "2a", 0, 0, 0], ["Rh", "4d", 0, 0.5, 0.25], ["Ga", "4e", 0, 0, 0.3616]], "relaxed_in": "r²SCAN", "starting_structure": "a calculated one from the Alexandria database"}, "values": {"sites": {"Sr": {"Vzz_1e21_V_per_m2": -8.39, "asymmetry": 0.0, "isotope": "87Sr", "quadrupole_coupling_size_MHz": 61.8, "highest_NQR_line_MHz": 10.3}, "Rh": {"Vzz_1e21_V_per_m2": 6.66, "asymmetry": 0.0}, "Ga": {"Vzz_1e21_V_per_m2": 2.75, "asymmetry": 0.0, "Vzz_axis": "along c", "isotope": "69Ga", "quadrupole_coupling_size_MHz": 11.4, "highest_NQR_line_MHz": 5.68}}}, "ground_state": {"method": "r²SCAN", "program": "dft", "energy_above_hull_meV_per_atom": 0, "magnetic_order": "none"}, "notes_on_the_results": {"notes": ["By Löwdin's projections, Ga's p orbital along the axis of Vzz holds 0.76 electrons, and the two across it 0.71 each on average. These counts move charge from anions to cations, so they compare only between sites with like neighbours, and to about 0.03 electron. In our tests an imbalance of under 0.2 electron followed the gradient poorly.", "At Sr and Rh, a coarser mesh of k-points may change the gradient by up to a quarter, or by 0.04 × 10²¹ V/m² where it is small."]}, "run_times": {"this_property": ["r²SCAN single point with electric field gradients, 2 runs (5 atoms): 15 s (2,025 k-points) and 26 s (4,096 k-points) on 4 vCPUs (AMD EPYC).", "r²SCAN single point (5 atoms, 972 k-points): 11 s on 4 vCPUs (AMD EPYC).", "Together these used 3.5 vCPU-minutes."]}}